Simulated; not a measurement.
{"formula": "CsV2O4(IO3)3", "space_group": "Ima2", "property": "relaxed structure and formation energy", "method": {"name": "r²SCAN", "program": "our DFT code", "known_error": "On oxides and halides in our tests, it missed measured formation enthalpies by 0.07 eV per atom and volumes by 1% on average. Its competing phases and elements may have used any of our builds. Put on one zero, their energies agreed within 0.13 meV per atom in nine of ten, but about one magnetic run in fifty ended in another state."}, "notes": ["A learned potential took the relaxation's first steps, and DFT finished it. No distortion of lower symmetry was looked for, except any that an order of spins or orbitals brings, so the crystal may be unstable against one.", "The values with spin–orbit coupling rest on a further run, with no atom moved. All the others leave it out. In our tests on six compounds, our DFT code and VASP differed by 0.01 eV per atom on average in the coupling's effect on the formation energy.", "The hull is built from a list of measured and predicted phases of these elements, in the same method. Most of those were relaxed by a learned potential and then loosely by DFT, which in a few left the potential's cell as it was.", "In our tests the cohesive energies of 22 transition metals missed by 0.4 eV per atom on average, and a compound carries its elements' errors in proportion.", "A label such as I1 counts that element's sites, in the structure's order.", "The formation energy is relative to bcc Cs, bcc V, solid I₂ and O₂ molecules.", "Our list of phases has no other structure of this formula, so none was compared.", "The gap in r²SCAN is typically 20 to 30% too narrow, by our tests."], "values": {"formation_energy_eV_per_atom": -1.275, "energy_above_hull_meV_per_atom": 0, "cohesive_energy_eV_per_atom": 3.95, "band_gap_eV": 1.78, "gap_is_direct": true, "least_direct_gap_eV": 1.78, "density_g_per_cm3": 4.61, "volume_Å3_per_atom": 15.61, "magnetic_order": "none", "formation_energy_with_spin_orbit_eV_per_atom": -1.265, "band_gap_with_spin_orbit_eV": 1.78, "least_direct_gap_with_spin_orbit_eV": 1.78, "dimensions_of_bonding": 3, "is_polar": true, "nearest_neighbours_Å": {"V–O": 1.61, "I–O": 1.79, "Cs–O": 3.0}, "neighbours": {"Cs": "9 O at 3.00 to 3.37 Å [1 more O at 3.59 Å]", "V": "6 O (1 at 1.61, 4 at 1.83 to 2.00 and 1 at 2.31 Å) [VO₆ octahedron, uneven bonds, angles 79 to 100°]", "I1 and I2": "3 O at 1.79 to 1.87 Å [IO₃ trigonal pyramid]", "O1": "2 V at 1.83 Å (161° apart)", "O2": "2 V at 1.83 Å (133° apart)", "O3 and O4": "1 I at 1.79 Å and 1 Cs at 3.00 to 3.27 Å", "O5": "1 I at 1.83 Å and 1 V at 2.31 Å (I–O–V 134°)", "O6": "1 I at 1.87 Å, 1 V at 1.95 Å (I–O–V 129°) and 1 Cs at 3.18 Å", "O7": "1 V at 1.61 Å and 2 Cs at 3.24 and 3.37 Å", "O8": "1 I at 1.86 Å and 1 V at 2.00 Å (I–O–V 138°)"}, "shortest_distances_of_other_pairs_Å": {"V–V": 3.36}, "lowest_mixture_of_other_formulas": [{"formula": "CsVO2(IO3)2", "space_group": "P-1", "share_of_atoms": 0.632, "formation_energy_eV_per_atom": -1.229, "structure_is_by_analogy": true}, {"formula": "I2O5", "space_group": "P2_1/c", "share_of_atoms": 0.184, "formation_energy_eV_per_atom": -0.221, "structure_is_from": "the Materials Project"}, {"formula": "V2O5", "space_group": "P4/n", "share_of_atoms": 0.184, "formation_energy_eV_per_atom": -2.478, "structure_is_from": "our own calculations"}], "energy_above_that_mixture_meV_per_atom": -2}, "structure": {"cell": {"a": 13.883, "b": 10.477, "c": 8.155}, "sites": [["Cs", "4b", 0.25, 0.1087, 0.0002], ["V", "8c", 0.129, 0.0169, 0.492], ["I", "4b", 0.25, 0.7312, 0.2198], ["I", "8c", 0.0075, 0.2446, 0.2661], ["O", "4a", 0, 0, 0.5299], ["O", "4b", 0.25, 0.5134, 0.9119], ["O", "4b", 0.25, 0.6718, 0.4256], ["O", "8c", 0.0198, 0.1662, 0.9524], ["O", "8c", 0.0979, 0.6454, 0.8082], ["O", "8c", 0.1041, 0.123, 0.3005], ["O", "8c", 0.1517, 0.1276, 0.6227], ["O", "8c", 0.1491, 0.6286, 0.1467]], "relaxed_in": "r²SCAN", "before_relaxation": {"source": "a measured one from the Crystallography Open Database", "space_group": "Ima2", "cell": {"a": 14.181, "b": 10.318, "c": 8.076}, "sites": [["Cs", "4b", 0.25, 0.1126, 0], ["V", "8c", 0.1287, 0.0147, 0.488], ["I", "4b", 0.25, 0.729, 0.2239], ["I", "8c", 0.0057, 0.2445, 0.2661], ["O", "4a", 0, 0, 0.544], ["O", "4b", 0.25, 0.5114, 0.9019], ["O", "4b", 0.25, 0.668, 0.4354], ["O", "8c", 0.0198, 0.1629, 0.9489], ["O", "8c", 0.0985, 0.646, 0.8141], ["O", "8c", 0.0998, 0.1202, 0.2956], ["O", "8c", 0.152, 0.1286, 0.6198], ["O", "8c", 0.1516, 0.6292, 0.1482]]}}, "measured": ["Measured at 193 K: a = 14.181 Å, b = 10.318 Å and c = 8.076 Å (Chemistry of Materials, 2002; COD 4000173). The relaxed volume is 0.4% larger. In the measured cell, the relaxed fractional coordinates put every atom within 0.12 Å of its measured place."], "notes_on_the_results": {"notes": ["Through its 6 O, V shares corners with 2 V (V–O–V 133 to 161°) and 3 I. Through its 3 O, each I shares corners with 2 V. That count leaves out Cs.", "The V₂O₅ in the mixture lies 12 meV per atom below a measured form, which is in space group Pmmn (COD 2020756).", "The relaxed crystal is itself among the listed phases, one from the Materials Project, and the Materials Project or the COD lists a sample in its space group.", "No moments survive from a start with parallel spins.", "The band gap is direct, at a point near k = (0.83, 0, 0). Here k is in the reciprocal axes of the conventional cell."]}, "run_times": {"relaxation_and_ground_state": ["The learned potential PET-OMat, first guess at the structure, which DFT may not use (38 atoms): 13 s on 4 vCPUs (AMD EPYC).", "Our DFT code, r²SCAN single point, 2 runs (38 atoms): 24 s (3×3×3 k-mesh, spin-polarised) and 24 s (72 k-points) on 16 vCPUs (AMD EPYC).", "Our DFT code, r²SCAN single point (38 atoms, 16 k-points): 24 s on 4 vCPUs (AMD EPYC).", "Our DFT code, r²SCAN relaxation (38 atoms, 3×3×3 k-mesh, 11 steps): 33 s on 16 vCPUs (AMD EPYC).", "Our DFT code, r²SCAN single point with band energies, 3 runs (38 atoms, 3×3×3 k-mesh): from 12 s (bands at 10 k-points) to 30 s (bands at 35 k-points) on 16 vCPUs (AMD EPYC), summing to 66 s.", "Our DFT code, r²SCAN+SOC single point with band energies (38 atoms, 16 k-points, bands at 10 k-points): 49 s on 16 vCPUs (AMD EPYC).", "Together these used 55 vCPU-minutes."]}}